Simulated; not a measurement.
{"formula": "CaMnBr4", "space_group": "C2/m", "property": "magnetic ordering temperature, exchange couplings and magnons", "method": {"name": "r²SCAN+U+rVV10 (U = 1.7 eV on Mn) fit to collinear orders' energies, with a classical Monte Carlo", "program": "The DFT code and UppASD 6.0.2", "known_error": "On oxides and fluorides with a U it was mostly too low, and came within a quarter of the measured ordering temperature for 7 of 9 in our first test but only 1 of 11 in a second, where it gave 0.1 to 2 times the measured one, and it was far too high for a ferromagnetic iodide."}, "notes": ["These values belong to the calculated collinear order, which may well not be the real one, and another order would have others.", "The couplings are from the energies of collinear orders, with the relaxed crystal held. 18 runs were made, in cells of up to 24 atoms. The k-meshes have 18 to 36 points.", "The Curie–Weiss temperature is much rougher than an ordering temperature, and can have the wrong sign where couplings compete.", "A coupling's neighbours are the number of such pairs that an atom of its first site has, on average.", "With the same couplings, quantum spins S would have mean-field and Curie–Weiss temperatures (S + 1)/S times as large as these classical ones.", "With a U the couplings and magnons may still be too strong. Classical spins order too low, which can hide that in the temperature.", "The remaining notes are on the crystal's structure and ground state.", "In our tests on five chlorides and bromides, the gap in r²SCAN with a U was up to 1.5 eV too narrow.", "r²SCAN+U+rVV10 can choose the wrong magnetic order, or give one to a crystal that really has none."], "caution": "Some of these results are doubtful; see the notes after them.", "values": {"neel_temperature_K": null, "mean_field_temperature_K": null, "curie_weiss_temperature_K": 0.32, "model_keeps_the_order": null, "magnon_bandwidth_meV": null, "mean_spins_with_what_they_induce_μB": {"Mn": 5.0}, "chief_couplings": [{"pair": "Mn–Mn", "distance_Å": 4.03, "neighbours": 2, "spins": "parallel", "J_meV": 0.63}, {"pair": "Mn–Mn", "distance_Å": 7.45, "neighbours": 4, "spins": "parallel", "J_meV": -0.06}, {"pair": "Mn–Mn", "distance_Å": 7.47, "neighbours": 4, "spins": "opposed", "J_meV": -0.06}, {"pair": "Mn–Mn", "distance_Å": 8.06, "neighbours": 2, "spins": "parallel", "J_meV": -0.15}, {"pair": "Mn–Mn", "distance_Å": 8.08, "neighbours": 4, "spins": "opposed", "J_meV": -0.1}]}, "structure": {"cell": {"a": 14.383, "b": 4.029, "c": 7.002, "beta": 119.35}, "sites": [["Ca", "2a", 0, 0, 0], ["Mn", "2d", 0, 0.5, 0.5], ["Br", "4i", 0.1219, 0, 0.4722], ["Br", "4i", 0.3758, 0, 0.0606]], "relaxed_in": "r²SCAN+U+rVV10 (U = 1.7 eV on Mn)", "starting_structure": "a calculated one from the Alexandria database"}, "ground_state": {"method": "r²SCAN+U+rVV10", "program": "dft", "energy_above_hull_meV_per_atom": 15, "magnetic_order": "antiferromagnetic"}, "notes_on_the_results": {"notes": ["They are fitted to E = −Σ J e·e over pairs of unit vectors, so a positive J favours parallel spins. There are 6 couplings, out to 8.1 Å, which take in those of longer bonds. Of the couplings, 1 is too small to tell from none, and taken as none. The fit misses the energies by 0.08 meV per spin, where those energies span 1.7 meV per spin. So large a misfit could hide weak couplings that matter, so the results are rough.", "All of one atom's couplings add up to: Mn +1.33 meV. In such a sum each counts as positive where it favours this order. In the model, parallel spins lie 0.62 meV per spin above this order, with the structure held.", "Cooled in UppASD, the model ends in a spiral or canted state, 0.05 meV per spin below this order. That gain is 6.8% of the cooled state's energy. In that state the Mn–Mn pairs at 7.45 Å that are parallel in this order have a mean cosine of −0.50, and the Mn–Mn pairs at 7.47 Å that are opposed in this order have a mean cosine of −0.13. The gain is under twice what the fit misses its own energies by, so it doesn't show which state is really lower.", "In a classical Monte Carlo (UppASD) the cooled state orders at 2.4 K, against 5.5 K in mean field. Since that state isn't the collinear order that was calculated, neither of its temperatures is given as a value."]}, "run_times": {"this_property": ["r²SCAN+U+rVV10 single point, 6 runs (12 atoms, spin-polarised): from 19 s (24 k-points) to 30 s (36 k-points) on 4 vCPUs (Intel Xeon), summing to 2.5 min.", "r²SCAN+U+rVV10 single point, 12 runs (spin-polarised): from 3 s to 20 s (both of those: 12 atoms, 3×3×3 k-mesh) on 16 vCPUs, summing to 2.6 min.", "UppASD, classical Heisenberg Monte Carlo temperature scan with the model's ground state (2 spins and 16 couplings per cell, supercells of some thousands of spins): 25 s on 16 vCPUs (AMD EPYC).", "Together these used 58 vCPU-minutes."]}}